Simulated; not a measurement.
{"formula": "ZrTiZn6", "space_group": "P-6m2", "property": "orbital make-up of the electronic states", "method": {"name": "r²SCAN, with Löwdin's projections of the states", "program": "our DFT code", "known_error": "In our tests on 61 crystals, our DFT code and VASP agreed within 0.05 eV on a centre and 1 point on a share nine times in ten, but another choice of orbitals often changes a share by 10 to 60% of itself, and typically moves a centre by 0.1 eV, or by 0.3 for an early metal's d and 0.7 for a metal's p."}, "notes": ["Our DFT code projects the states on free atoms' orbitals, made orthogonal by Löwdin's method, and our own script averages over energy, so counts and shares are approximate.", "A shell's centre is the mean energy of the middle 80% of its filled states, over all its element's atoms, and its marks are the means around their 10% and 90% points. Its count includes its share of the bonds, so a formally empty shell has one too.", "In our tests against measurement (in arXiv:1505.05245 and arXiv:2007.11150), r²SCAN put the d states of Zn and Cd 1.6 to 3.2 eV too high.", "Energies are from the Fermi level, and states are counted down to −17 eV. A shell may have gaps between its marks, so its centre is a mean and needn't be a level. Weight in a distant band can pull a mark far out, and the centre too.", "Densities of states are of both spins, and are converged to about 5%, except beside narrow peaks and in dips. Those at the Fermi level are averaged over about 0.1 eV, so beside a steep edge they take in its tail.", "The rest of the states lies in shells that aren't named, such as most elements' outer s, or in no orbital, as between the atoms. Most metals' empty p shells aren't projected on, so their neighbours' counts and shares take in part of that weight."], "values": {"filled_shells": {"Zr 4d": {"electrons_per_atom": 4.1, "centre_eV": -2.0, "lower_mark_eV": -6.0, "upper_mark_eV": -0.4}, "Ti 3d": {"electrons_per_atom": 3.4, "centre_eV": -1.43, "lower_mark_eV": -4.7, "upper_mark_eV": -0.2}, "Zn 3d": {"electrons_per_atom": 9.9, "centre_eV": -7.5, "lower_mark_eV": -8.0, "upper_mark_eV": -7.0}}, "states_at_the_fermi_level_per_eV_per_atom": 0.53, "mean_states_per_eV_per_atom_in_ranges_from_the_fermi_level": {"−1.5 to 0 eV": 0.54, "−0.3 to 0 eV": 0.45, "0 to 0.3 eV": 0.37, "0 to 1.5 eV": 0.52}, "shares_at_the_fermi_level_percent": {"Ti 3d": 42, "Zr 4d": 27, "Zn 3d": 2, "the rest": 29}, "states_at_the_fermi_level_per_eV_per_atom_of_its_element": {"Zr 4d": 1.13, "Ti 3d": 1.81, "Zn 3d": 0.017}}, "structure": {"cell": {"a": 5.722, "c": 4.309}, "sites": [["Zr", "1a", 0, 0, 0], ["Ti", "1d", "1/3", "2/3", 0.5], ["Zn", "3j", 0.5024, 0.4976, 0], ["Zn", "3k", 0.8232, 0.1768, 0.5]], "relaxed_in": "r²SCAN", "starting_structure": "a calculated one from the Alexandria database"}, "ground_state": {"method": "r²SCAN", "program": "our DFT code", "energy_above_hull_meV_per_atom": 36, "magnetic_order": "none"}, "notes_on_the_results": {"notes": ["Within 1.5 eV of the Fermi level the density of states, per eV and atom and averaged over about 0.1 eV, is highest (0.90) at +1.40 eV. Within 1.5 eV of the Fermi level it is lowest (0.32) at +0.20 eV."]}, "run_times": {"this_property": ["Our DFT code, r²SCAN single point with density of states (8 atoms, 392 k-points, 2,535-point k-mesh for the density of states): 60 s on 4 vCPUs (AMD EPYC)."]}}